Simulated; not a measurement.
{"formula": "Ba3ZnPtO6", "space_group": "R-3c", "property": "point defect", "of": {"defect": "interstitial O"}, "method": {"name": "r²SCAN supercell at one k-point, searched from several starting structures in PBEsol, relaxed in VASP, given its energies by single points in our DFT code, corrected for its size, and set against HSE06's band edges", "program": "VASP 6.6.1 for the supercells' structures, with our DFT code for their energies, our DFT code for the band edges and the permittivity, and pydefect 0.10.1 for the correction", "known_error": "This sort of defect wasn't checked systematically, but donors' levels deeper than 0.1 eV were 0.4 eV from measured ones on average, and anion vacancies' 0.6 eV; formation energies were 0.5 eV off for Schottky and Frenkel pairs, nearly all in halides, and a like calculation of neutral oxygen vacancies was 0.8 eV off. All those tests but the oxygen vacancies' had VASP's energies for the supercells, and not our DFT code's. The cells weren't relaxed again in our DFT code, which would usually change the energies only slightly."}, "notes": ["Charges from +2 to −2 were calculated, in a supercell of 66 atoms whose images lie 10.1 Å apart. There, at one mean-value k-point, away from Γ, VASP relaxed 15 defect structures with PBEsol, and then, with r²SCAN, the best at each charge that the defect held. A relaxation stops, often at its first step in the second functional, once it is predicted to gain under 4 meV more in the first or 8 meV in the second, and that gain is counted. One that runs out of steps may have up to 50 meV left. The size correction (after Kumagai and Oba) uses a static permittivity of 15.1 to 15.2 by axis.", "The remaining notes are on the crystal's structure and ground state.", "In our tests on compounds of Rh, Ir, Pd, Pt or Au with oxygen or a halogen, the gap in r²SCAN was typically 30 to 50% narrower than HSE06's, which may itself be too wide.", "With spin–orbit coupling a gap in r²SCAN is usually too narrow, so it needn't be nearer the real one than the gap without."], "values": {"host_band_gap_eV": 4.31, "stable_charges": [0, -2], "transition_levels": [{"charges": "0/-2", "above_valence_band_eV": 1.92, "below_conduction_band_eV": 2.39}], "formation_energy_with_fermi_level_at_valence_band_top_eV": {"+1": 1.83, "0": 1.78, "-1": 3.8, "-2": 5.62}, "formation_energy_with_fermi_level_in_mid_gap_eV": 1.31, "growth_for_these_energies": {"favours_the_defect": "most", "chemical_potentials_from_elements_at_0_K_eV": {"O": -1.1}, "in_equilibrium_with": ["O₂ gas at 1000 K and 1 bar"]}, "opposite_growth": {"chemical_potentials_from_elements_at_0_K_eV": {"O": -1.74}, "in_equilibrium_with": ["solid Ba₂ZnO₃ from the Materials Project", "solid Pt₇Zn (structure by analogy)", "solid Ba₂PtO₃ (structure by analogy)"], "adds_to_formation_energy_eV": 0.64}}, "structure": {"cell": {"a": 10.118, "c": 11.49}, "sites": [["Ba", "18e", 0.3621, 0, 0.25], ["Zn", "6a", 0, 0, 0.25], ["Pt", "6b", 0, 0, 0], ["O", "36f", 0.0161, 0.1619, 0.3856]], "relaxed_in": "r²SCAN", "starting_structure": "a guess, made by putting other elements into another crystal's structure, and relaxing or resizing it with learned potentials"}, "ground_state": {"method": "r²SCAN", "program": "our DFT code", "energy_above_hull_meV_per_atom": 0, "magnetic_order": "none"}, "notes_on_the_results": {"notes": ["Aligned by the mean electrostatic potential, HSE06's valence-band top lies 0.87 eV below r²SCAN's, and its conduction-band bottom 0.49 eV above r²SCAN's, whose gap is 2.94 eV with the supercell's settings. These values leave out spin–orbit coupling, which narrows the ground state's gap by 0.10 eV. Unless it is said below, a deep level stays put while those edges move, so its depth changes by that edge's shift.", "The formation energies and levels are from single points in our DFT code with r²SCAN, at the same k-point, on the structures that VASP relaxed: the perfect cell's and the defect's at charges of +1, 0, −1 and −2. The elements' energies are our DFT code's too, as the chemical potentials are. The structures, the spins, the orbitals that decide which states count and the relaxation that follows a capture are VASP's. So are r²SCAN's own gap and band edges above.", "The level (0/−2) takes more than one electron at once (negative U), and there the charge −1 lies 0.10 eV higher. No positive state was found to be stable in the gap (though the crossing (+1/0) lies only 0.05 eV inside the valence band).", "At a charge of −2, it has 1 Zn at 1.91 Å and 2 Ba at 2.32 Å. At a charge of 0, it has 1 O at 1.48 Å.", "From its element at 0 K, whatever else that would form, it costs 1.10 eV less.", "At a charge of 0 the defect can capture an electron from the conduction-band bottom, which frees 2.29 eV. Its luminescence isn't settled, since with the atoms held the charge of −1 didn't stay on the defect, so these numbers are only for information. The atoms then move, and give 1.96 eV to phonons, so the emission peaks at 0.33 eV. Of that relaxation, 0.11 eV is the correction for the cell's size, mostly for the ions' polarisation beyond it. The motion and its forces are only those within the cell. By the forces that set off that motion, the phonons' mean energy is 21 meV, and so the Huang–Rhys factor is 94. That makes the band 0.47 eV wide at half its height in the cold, and 0.77 eV at 300 K. The two states' parabolas cross 0.01 eV up, which is the classical barrier to capture without light. Any error in HSE06's gap passes into these energies. This capture is at the level (0/−1), 2.02 eV above the valence-band top and 2.29 eV below the conduction-band bottom. That isn't among the levels above, since the state at a charge of −1 misses being stable by 0.10 eV where it comes nearest. In that state, with one unpaired electron and 55% of the atoms' spin on one O, it has 1 Zn at 1.89 Å and 2 Ba at 2.50 Å.", "O₂ is taken as no richer than at 1000 K and 1 bar, and all else is at 0 K. With the Fermi level less than 1.50 eV below the conduction-band bottom its energy is below zero, so it would form until it had pushed the Fermi level back.", "At a charge of +1, where it isn't stable, the last carriers may be the band's own, which only so small a cell holds near the defect. Each charge's spin was chosen at a k-point that splits degenerate levels, and in PBEsol unless another came close there, so a higher one may be the true one. Only its likeliest places were calculated, so a lower one may have been missed. Only the nearest neighbours are listed, so longer bonds may be left out. In such a compound of Pt, HSE06's gap may be too wide as well as too narrow, and the levels' depths err with it. The edges' error also passes into the formation energies of charged states, and of those with a shallow or localised carrier."]}, "run_times": {"this_property": ["Our DFT code, r²SCAN single point (22 atoms, 32 k-points): 15 s on 4 vCPUs (Intel Xeon).", "Our DFT code, HSE06 single point with band energies (22 atoms, 3×3×3 k-mesh, bands at 1 k-point): 57 s on 16 vCPUs (Intel Xeon).", "Our DFT code, r²SCAN single point with band energies (22 atoms, 54 k-points, bands at 4 k-points): 23 s on 4 vCPUs (Intel Xeon).", "Our DFT code, r²SCAN DFPT Γ-point phonons, permittivity and Born charges with their ground state (22 atoms, 32 k-points, further k-points of its own for the field's response): 36 s on 16 vCPUs (AMD EPYC).", "pydefect, finite-size charge corrections, 15 runs: 2 to 4 s each on 4 vCPUs (AMD EPYC), summing to 42 s.", "Our DFT code, r²SCAN single point, 5 runs (1 k-point): from 25 s (67 atoms) to 60 s (67 atoms, spin-polarised, charged cell) on 4 vCPUs (Intel Xeon), summing to 3.0 min.", "Its runs, timed or not, include those on the perfect crystal, and any on an element, but not those behind its hull of competing phases."]}}